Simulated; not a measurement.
{"formula": "Ba2Zn3Sn", "space_group": "Fmmm", "property": "Bader charges", "method": {"name": "r²SCAN, with Bader's analysis of the density", "program": "our DFT code", "known_error": "In our tests on over 100 crystals, our DFT code's and VASP's mean charges of an element differed by 0.01 e in the median, and by about 0.3 e at most, in perchlorates, where our DFT code's match a calculation with all the electrons."}, "notes": ["Sites are numbered by element in the order of the structure's list, and are given only where an element's atoms differ by 0.05 e or more.", "A Bader charge is not an oxidation state: in a salt it's usually smaller, and in an alloy it also counts how the atoms share the space.", "Our own script averages the atoms' charges, and gives any maximum of the density on a bond between two like atoms of a non-metal or metalloid to those atoms.", "Electrons between the atoms, as in an electride, count as an atom's unless the density has a maximum there.", "The values leave out spin–orbit coupling."], "values": {"mean_charges_e": {"Ba": 1.22, "Zn": -0.45, "Sn": -1.1}, "charges_of_unlike_sites_e": {"Zn1": -0.4, "Zn2": -0.47}, "mean_basin_volumes_Å3": {"Ba": 30.3, "Zn": 26.8, "Sn": 40.1}}, "structure": {"cell": {"a": 9.39, "b": 9.635, "c": 16.016}, "sites": [["Ba", "8f", 0.25, 0.25, 0.25], ["Ba", "8h", 0, 0.2328, 0], ["Zn", "8i", 0, 0, 0.1653], ["Zn", "16n", 0.2487, 0, 0.0808], ["Sn", "8i", 0, 0, 0.3359]], "relaxed_in": "r²SCAN", "starting_structure": "a calculated one from the Alexandria database"}, "ground_state": {"method": "r²SCAN", "program": "our DFT code", "energy_above_hull_meV_per_atom": 87, "magnetic_order": "none"}, "run_times": {"this_property": ["Our DFT code, r²SCAN single point with Bader charges (12 atoms, 243 k-points): 16 s on 16 vCPUs (AMD EPYC)."]}}